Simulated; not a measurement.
{"formula": "Pa3Rh3Sb4", "space_group": "I-43d", "property": "point defect", "of": {"defect": "Se on Sb's site"}, "method": {"name": "DD-RSH-CAM supercell at one k-point, with the atoms held where r²SCAN left them after a search in PBEsol, and corrected for its size", "program": "VASP 6.6.1, with our DFT code for the band gap and the permittivities, and pydefect 0.10.1 for the correction", "known_error": "Seventeen donors' levels were 0.19 eV from measured ones on average, but the six deeper than 0.1 eV were 0.4 off and the worst 1.7."}, "notes": ["Charges from +1 to −1 were calculated, in a supercell of 60 atoms whose images lie 9.6 Å apart. There, at one mean-value k-point, away from Γ, VASP relaxed ten defect structures with PBEsol, and then, with r²SCAN, the best at each charge that the defect held. A relaxation stops, often at its first step in the second functional, once it is predicted to gain under 4 meV more in the first or 8 meV in the second, and that gain is counted. One that runs out of steps may have up to 50 meV left. The size correction (after Kumagai and Oba) uses a static permittivity of 54.", "Only the nearest neighbours are listed, so longer bonds may be left out.", "The remaining notes are on the crystal's structure and ground state.", "Few compounds of Pa have been made, so a missing competing phase is likelier than usual."], "caution": "Some of these results are doubtful; see the notes after them.", "structure": {"cell": {"a": 9.608}, "sites": [["Pa", "12a", 0.375, 0, 0.25], ["Rh", "12b", 0.875, 0, 0.25], ["Sb", "16c", 0.0854, 0.0854, 0.0854]], "relaxed_in": "r²SCAN", "starting_structure": "a calculated one from the Alexandria database"}, "values": {"host_band_gap_eV": 0.73, "stable_charges": [1, 0], "further_charges_may_be_stable": true, "transition_levels": [{"charges": "+1/0", "above_valence_band_eV": 0.24, "below_conduction_band_eV": 0.49}]}, "ground_state": {"method": "r²SCAN", "program": "our DFT code", "energy_above_hull_meV_per_atom": 0, "magnetic_order": "none"}, "notes_on_the_results": {"notes": ["VASP then ran DD-RSH-CAM on two of the defect's structures and on the perfect cell, with the atoms held. Those are the states that were stable in r²SCAN or might become so, and the hybrid hasn't tested any other charge. The valence-band top is the perfect cell's highest level, moved by r²SCAN's step from its k-point to the true top, and the gap of 0.7 eV is DD-RSH-CAM's by our DFT code. These values leave out spin–orbit coupling, which narrows the ground state's gap by 0.08 eV. DD-RSH-CAM's share of exact exchange falls from 100% at short range to 3% at long range, which is the inverse of the crystal's electronic permittivity, and is half way between at 0.3 Å. Where a band edge is made of d levels whose shell isn't full, DD-RSH-CAM's gap can be far too wide: by 1 to 3 eV in the monoxides from MnO to NiO (Liu et al., 2020, J. Phys.: Condens. Matter 32, 015502). In our tests it is 0.7 eV too wide in TiO₂, whose shell is empty, and in LiCoO₂, whose cobalt has no moment, it is 6.5 eV where HSE06 gives 4.2. Where a band edge is made of f levels, DD-RSH-CAM's gap can be far too wide. In our tests of CeO₂ and ThO₂, whose f shells are empty, it is 5.0 and 7.3 eV, where HSE06 gives 3.6 and 6.1.", "As the Fermi level rises through the gap, the defect's charge goes from +1 to 0. (+1/0) lies 0.24 eV above the valence-band top and 0.49 eV below the conduction-band bottom. No negative state was found to be stable in the gap.", "Counting from the valence-band top, the study from r²SCAN's energies, in HSE06's gap of 0.9 eV, has (+1/0) shallow, about 0.021 eV from the conduction-band bottom by a hydrogen-like model.", "At a charge of +1, it has 3 Rh at 2.62 Å, where Sb had 3 Rh at 2.69 Å. At a charge of 0, with one unpaired electron and 91% of the atoms' spin on one Pa, it has 3 Rh at 2.62 Å, where Sb had 3 Rh at 2.69 Å.", "At a charge of 0, DD-RSH-CAM leaves a force of 0.7 eV/Å, net of any in the perfect cell, on an atom, so that state might gain up to some tenths of an eV by relaxing.", "Much of the conduction-band bottom lies on Pa, whose 5f levels r²SCAN misplaces, so the defect's levels are less sure than usual. At a charge of −1 the extra electrons spread widely from each of the search's usual starting structures that settled in PBEsol, whose conduction band lies too low. So four distorted starting structures were relaxed again at a k-point where that band lies 0.09 eV higher. None gave a settled structure with those electrons localised in the gap. A DX centre isn't ruled out.", "The remaining notes are on the crystal's structure and ground state.", "The ground state's band edges weren't searched for again with spin–orbit coupling, so its gap with that may be too wide.", "In r²SCAN, a gap as narrow as this crystal's is often half the real one, or less."]}, "run_times": {"this_property": ["Our DFT code, r²SCAN DFPT permittivity and Born charges with their ground state (20 atoms, 5×5×5 k-mesh, 8×8×8 k-mesh for the field's response in a reduced basis): 11 min on 16 vCPUs (Intel Xeon).", "Our DFT code, RPA@r²SCAN dielectric matrix at one q-point with its ground state (20 atoms, 1 k-point, 1,850 empty bands, 150 eV screening cutoff): 93 s on 16 vCPUs (Intel Xeon).", "Our DFT code, DD-RSH-CAM single point (20 atoms, 32 k-points): 3.3 min on 16 vCPUs (Intel Xeon).", "Our DFT code, DD-RSH-CAM's screened stand-in single point with band energies (20 atoms, 32 k-points, bands at 3 k-points): 2.9 min on 16 vCPUs (AMD EPYC).", "Our DFT code, r²SCAN single point (20 atoms, 3×3×3 k-mesh): 23 s on 4 vCPUs (Intel Xeon).", "Our DFT code, HSE06 single point with band energies (20 atoms, 32 k-points, bands at 3 k-points): 2.8 min on 16 vCPUs (AMD EPYC).", "Our DFT code, r²SCAN single point with band energies (20 atoms, 4×4×4 k-mesh, bands at 4 k-points): 54 s on 4 vCPUs (Intel Xeon).", "Our DFT code, r²SCAN DFPT Γ-point phonons, permittivity and Born charges with their ground state (20 atoms, 5×5×5 k-mesh, 8×8×8 k-mesh for the field's response in a reduced basis): 22 min on 32 vCPUs (Intel Xeon).", "pydefect, finite-size charge corrections, 10 runs: 2 to 3 s each on 4 vCPUs, summing to 21 s.", "Its runs, timed or not, include those on the perfect crystal, and the semilocal search for the defect's structures."]}}